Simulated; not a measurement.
{"formula": "YNpGe2O8", "space_group": "I-4m2", "property": "refractive index and optical absorption", "method": {"name": "r²SCAN by independent particles, moved to HSE06's gap, without excitons, local fields, phonons or spin–orbit coupling", "program": "dft", "known_error": "We have no test on magnets, and in our tests on 54 other crystals with direct gaps over 1.2 eV, it missed the refractive index measured below the gap by 3% on average."}, "notes": ["Spin–orbit coupling, which is left out, splits a partly filled f shell, and may change the gap and this spectrum markedly.", "The onsets share the error of HSE06's gap. We have no test on such magnets, and in our tests on four magnetic dioxides of actinides HSE06 missed the measured gap by 0.3 eV on average.", "Coordinates of k are in the reciprocal axes of the conventional cell.", "The remaining notes are on the crystal's structure and ground state.", "A partly filled 5f shell has several states in r²SCAN, and a calculation can end in one that is up to 0.1 eV per atom above the lowest, with another gap and another ranking of the magnetic orders.", "The ground state's moments on neptunium are the spins alone, without the orbital moments that spin–orbit coupling brings. The real moments on neptunium, and their order, may be quite different, or they may vanish.", "r²SCAN puts the filled 5f levels of neptunium too high and the empty ones too low, so the real gap may be much wider than r²SCAN's, as it was by 1.5 to 2 eV in our tests of three dioxides.", "With spin–orbit coupling a gap in r²SCAN is usually too narrow, so it needn't be nearer the real one than the gap without.", "r²SCAN can choose the wrong magnetic order, or give one to a crystal that really has none."], "caution": "Some of these results are doubtful; see the notes after them.", "structure": {"cell": {"a": 6.97, "c": 6.401}, "sites": [["Y", "2a", 0, 0, 0], ["Np", "2c", 0, 0.5, 0.25], ["Ge", "2b", 0, 0, 0.5], ["Ge", "2d", 0, 0.5, 0.75], ["O", "8i", 0.1899, 0, 0.6799], ["O", "8i", 0.3172, 0, 0.0629]], "relaxed_in": "r²SCAN", "starting_structure": "a calculated one from the Alexandria database"}, "values": {"refractive_index_at_long_wavelengths": 2.02, "electronic_permittivity": 4.09, "refractive_index_at_589_nm": 2.11, "refractive_index_at_589_nm_by_polarisation": {"across c": 2.09, "along c": 2.14}, "birefringence_at_long_wavelengths": 0.053, "birefringence_at_589_nm": 0.047, "abbe_number": null, "onset_of_direct_absorption_at_1_per_μm_eV": 2.65, "onset_above_band_gap_eV": 0.24, "onset_of_direct_absorption_at_10_per_μm_eV": 3.87, "direct_absorption_at_589_nm_per_μm": 0, "efficiency_of_an_ideal_solar_cell_0.5_μm_thick_by_direct_absorption_percent": 8.2}, "ground_state": {"method": "r²SCAN", "program": "dft", "energy_above_hull_meV_per_atom": 52, "magnetic_order": "ferromagnetic", "kind_of_order_is_decided_in_this_method": false}, "notes_on_the_results": {"notes": ["Every transition is moved up by 1.86 eV, which makes the least direct gap 2.58 eV, as in HSE06. The band gap in HSE06 is 2.41 eV, and without phonons nothing is absorbed between the two.", "The transition across r²SCAN's least direct gap, at the zone-boundary point k = (0.5, 0.5, 0), is forbidden or nearly so: its Kane energy 2|p|²/m is under 0.01 eV. No transition at that point up to 3.0 eV higher has a mean Kane energy of 1 eV.", "The polarisations' onsets lie close together: their spread, from where one reaches 1 per μm to where all do, is 0.03 eV.", "Up to 10 eV, the mean ε₂, smoothed by 0.1 eV, has peaks of 0.73 at 2.9 eV, 2.1 at 4.1 eV and 4.1 at 5.5 eV.", "The mean index rises by 0.1131 from 656 to 486 nm, for an Abbe number of 9.8, which doesn't count, since the crystal absorbs at or near those wavelengths.", "Sunlight (AM1.5G) offers 7.4 mA/cm² above the band gap of 2.41 eV, of which a film 500 nm thick on a mirror, with no reflection at its front, absorbs 4.2 by direct transitions. With only the radiative loss of a perfect absorber with that gap, a film's efficiency would be 8.2%. That is as uncertain as the absorption near the edge.", "The shift exceeds the gap that it corrects, so the strength of the absorption near the edge is uncertain. Where that absorption is strong, the index is uncertain too, even at long wavelengths. In a magnet one shift for all transitions is crude, and those within an ion's own shell, which colour many such crystals, are missing. With Np, spin–orbit coupling could lower the edge by anything from almost nothing to about 1.2 eV, and no value from this spectrum is corrected for that. If p, d or f levels of Np form a band edge, spin–orbit coupling mixes them, which can brighten a weak or forbidden transition, though not one that parity forbids. r²SCAN misplaces the f levels of Np, so the transitions from or to them are unreliable.", "The remaining notes are on the crystal's structure and ground state.", "The magnetic order is undecided, since the lowest states are too close to rank with confidence.", "The gap depends on the order: in r²SCAN and on the same k-points, another state, with opposed spins and no net moment, has a gap that is 0.23 eV wider."]}, "run_times": {"this_property": ["HSE06 single point with band energies, 3 runs (12 atoms, 45 k-points, spin-polarised): from 4.5 min (bands at 1 k-point) to 8.1 min (bands at 4 k-points) on 16 vCPUs (Intel Xeon), summing to 19 min.", "PBEsol+U single point, 2 runs (12 atoms, 3×3×3 k-mesh, spin-polarised): 10 to 12 s each on 4 vCPUs (Intel Xeon).", "PBEsol+U search for the lowest filling of the orbitals (12 atoms, 3×3×3 k-mesh, spin-polarised, light settings): 2.5 min on 4 vCPUs (Intel Xeon).", "r²SCAN single point with independent-particle optics, 2 runs (12 atoms, 256 k-points, spin-polarised): 93 s (1 k-point for the optics, 33 empty bands) and 8.2 min (52 empty bands, k·p interpolation between the k-points) on 4 vCPUs (Intel Xeon).", "Together these used 5.8 vCPU-hours."]}}